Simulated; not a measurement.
{"formula": "AgSbH2Cl8", "space_group": "C2/m", "property": "Mössbauer parameters", "of": {"nucleus": "121Sb"}, "method": {"name": "r²SCAN+rVV10", "program": "dft", "known_error": "In our tests its isomer shifts missed 16 measured ones by 0.5 mm/s on average, and its quadrupole couplings missed 83 measured ones of various elements, three of them Sb's, by 10% in the median."}, "notes": ["The parameters are for atoms at rest. Velocities are for the γ ray of 37.13 keV. The coupling is eQVzz, for the ground level's tabulated quadrupole moment Q of −543 mb (Stone, IAEA, INDC(NDS)-0833, 2021).", "The isomer shift is against InSb, from the density at the nucleus by a straight line that is fitted to the measured shifts of 16 sites. In our tests that line put InSb itself at +0.47 mm/s, and not at zero. How well it ranks similar crystals hasn't been tested.", "Spin–orbit coupling is left out, which can move the gradients at and beside Sb. In our tests it moved some heavy elements' by next to nothing, and Bi's in Bi₂Se₃ by over half.", "The remaining notes are on the crystal's structure and ground state.", "r²SCAN+rVV10 puts Cu's and Ag's filled d levels too high, so such a compound's gap is typically 1 to 2 eV too narrow, and can close."], "structure": {"cell": {"a": 9.925, "b": 7.464, "c": 7.568, "beta": 91.3}, "sites": [["Ag", "2a", 0, 0, 0], ["Sb", "2c", 0, 0, 0.5], ["H", "4i", 0.2792, 0, 0.8172], ["Cl", "4i", 0.2395, 0, 0.5062], ["Cl", "4i", 0.285, 0, 0.9888], ["Cl", "8j", 0.0011, 0.2291, 0.7239]], "relaxed_in": "r²SCAN+rVV10", "starting_structure": "a calculated one from the Alexandria database"}, "values": {"sites": {"Sb": {"isomer_shift_mm_per_s": 4.41, "quadrupole_coupling_mm_per_s": 1.86, "Vzz_1e21_V_per_m2": -4.24, "asymmetry": 0.17, "Vzz_axis": "along a (towards a neighbouring Cl)"}}}, "ground_state": {"method": "r²SCAN+rVV10", "program": "dft", "energy_above_hull_meV_per_atom": 7, "magnetic_order": "none"}, "notes_on_the_results": {"notes": ["By Löwdin's projections, Sb's valence shell holds 1.28 s and 2.17 p electrons, of which the p orbital along the axis of Vzz holds 0.73 electrons, and the two across it 0.72 each on average. These counts move charge from anions to cations, so they compare only between sites with like neighbours, and to about 0.03 electron. In our tests an imbalance of under 0.2 electron followed the gradient poorly. In a few test crystals an s electron was worth about −19 mm/s of shift, and a p electron +1.", "The remaining notes are on the crystal's structure and ground state.", "The crystal's relaxation began in space group P-1 with 12 atoms in the primitive cell, and ended within 0.03 Å of the higher symmetry of space group C2/m."]}, "run_times": {"this_property": ["r²SCAN+rVV10 single point with electric field gradients (12 atoms, 144 k-points): 21 s on 16 vCPUs (Intel Xeon).", "r²SCAN+rVV10 single point (12 atoms, 144 k-points): 18 s on 16 vCPUs (Intel Xeon).", "Together these used 10 vCPU-minutes."]}}